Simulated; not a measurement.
{"formula": "BaGa4O7", "space_group": "Pmn2_1", "property": "point defect", "of": {"defect": "interstitial H"}, "method": {"name": "DD-RSH-CAM supercell at one k-point, with the atoms held where r²SCAN left them after a search in PBEsol, and corrected for its size", "program": "VASP 6.6.1, with our DFT code for the band gap and the permittivities, and pydefect 0.10.1 for the correction", "known_error": "Hydrogen's levels were 0.13 eV from measured ones on average in eight semiconductors, though in wide gaps it came out deep where a shallow state is also seen."}, "notes": ["Charges from +1 to −1 were calculated, in a supercell of 96 atoms whose images lie 10.5 Å apart. There, at one mean-value k-point, away from Γ, VASP relaxed eleven defect structures with PBEsol, and then, with r²SCAN, the best at each charge that the defect held. A relaxation stops, often at its first step in the second functional, once it is predicted to gain under 4 meV more in the first or 8 meV in the second, and that gain is counted. One that runs out of steps may have up to 50 meV left. The size correction (after Kumagai and Oba) uses a static permittivity of 10.8 to 15.2 by axis.", "Only its likeliest places were calculated, so a lower one may have been missed. Only the nearest neighbours are listed, so longer bonds may be left out.", "In our tests on nine oxides of Zn, Cd or main-group metals, DD-RSH-CAM's gap was always wider than the measured one, by 0.7 eV on average. So this gap may be too wide, and levels may lie nearer one edge or both than is given.", "The remaining notes are on the crystal's structure and ground state.", "The gap in r²SCAN is typically 20 to 30% too narrow, by our tests."], "values": {"host_band_gap_eV": 6.49, "stable_charges": [1, -1], "transition_levels": [{"charges": "+1/-1", "above_valence_band_eV": 5.69, "below_conduction_band_eV": 0.8}]}, "structure": {"cell": {"a": 13.109, "b": 5.237, "c": 4.985}, "sites": [["Ba", "2a", 0, 0.1772, 0], ["Ga", "4b", 0.1172, 0.6782, 0.4955], ["Ga", "4b", 0.249, 0.1871, 0.4841], ["O", "2a", 0, 0.8244, 0.3799], ["O", "4b", 0.1265, 0.7232, 0.8597], ["O", "4b", 0.1282, 0.3399, 0.4109], ["O", "4b", 0.2319, 0.8505, 0.3551]], "relaxed_in": "r²SCAN", "starting_structure": "a calculated one from the Alexandria database"}, "ground_state": {"method": "r²SCAN", "program": "our DFT code", "energy_above_hull_meV_per_atom": 37, "magnetic_order": "none"}, "notes_on_the_results": {"notes": ["VASP then ran DD-RSH-CAM on three of the defect's structures and on the perfect cell, with the atoms held. Those are the states that were stable in r²SCAN or might become so, and the hybrid hasn't tested any other charge. The valence-band top is the perfect cell's highest level, moved by r²SCAN's step from its k-point to the true top, and the gap of 6.5 eV is DD-RSH-CAM's by our DFT code. DD-RSH-CAM's share of exact exchange falls from 100% at short range to 30% at long range, which is the inverse of the crystal's electronic permittivity, and is half way between at 0.4 Å.", "As the Fermi level rises through the gap, the defect's charge goes from +1 to −1. (+1/−1) lies 5.69 eV above the valence-band top and 0.80 eV below the conduction-band bottom. It takes more than one electron at once (negative U), and there the charge 0 lies 0.72 eV higher.", "Counting from the valence-band top, the study from r²SCAN's energies, in HSE06's gap of 4.6 eV, has (+1/−1) at 4.11 eV. That puts (+1/−1) 0.47 eV below HSE06's conduction-band bottom.", "At a charge of +1, it has 1 O at 1.08 Å. At a charge of −1, it has 2 Ga at 1.81 to 1.92 Å.", "The remaining notes are on the crystal's structure and ground state.", "The crystal lies 37 meV per atom above another structure of this formula, one built by analogy with a form of BaFe₄O₇, in space group P6_3/m."]}, "run_times": {"this_property": ["Our DFT code, r²SCAN DFPT permittivity and Born charges with their ground state (24 atoms, 32 k-points, further k-points of its own for the field's response): 42 s on 16 vCPUs (AMD EPYC).", "Our DFT code, RPA@r²SCAN dielectric matrix at one q-point with its ground state (24 atoms, 4 k-points, 1,428 empty bands, 150 eV screening cutoff): 1.9 min on 16 vCPUs (AMD EPYC).", "Our DFT code, DD-RSH-CAM single point (24 atoms, 18 k-points): 2.1 min on 16 vCPUs (Intel Xeon).", "Our DFT code, r²SCAN single point (24 atoms, 32 k-points): 17 s on 4 vCPUs (AMD EPYC).", "Our DFT code, HSE06 single point (24 atoms, 18 k-points): 84 s on 16 vCPUs (AMD EPYC).", "Our DFT code, r²SCAN single point with band energies (24 atoms, 64 k-points, bands at 4 k-points): 24 s on 4 vCPUs (AMD EPYC).", "Our DFT code, r²SCAN DFPT Γ-point phonons, permittivity and Born charges with their ground state (24 atoms, 32 k-points, further k-points of its own for the field's response): 2.0 min on 16 vCPUs (AMD EPYC).", "pydefect, finite-size charge corrections, 16 runs: 2 to 8 s each on 4 vCPUs (AMD EPYC), summing to 42 s.", "Its runs, timed or not, include those on the perfect crystal, and the semilocal search for the defect's structures."]}}